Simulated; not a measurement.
{"formula": "MgIn2SnBr6", "space_group": "R3", "property": "Bader charges", "method": {"name": "r²SCAN+rVV10, with Bader's analysis of the density", "program": "our DFT code", "known_error": "In our tests on over 100 crystals, our DFT code's and VASP's mean charges of an element differed by 0.01 e in the median, and by about 0.3 e at most, in perchlorates, where our DFT code's match a calculation with all the electrons."}, "notes": ["A Bader charge is not an oxidation state: in a salt it's usually smaller, and in an alloy it also counts how the atoms share the space.", "Our own script averages the atoms' charges, and gives any maximum of the density on a bond between two like atoms of a non-metal or metalloid to those atoms.", "The values leave out spin–orbit coupling.", "The remaining notes are on the crystal's structure and ground state.", "The gap of a halide in r²SCAN+rVV10 is typically 25 to 35% too narrow, by our tests."], "structure": {"cell": {"a": 7.79, "c": 18.38}, "sites": [["Mg", "3a", 0, 0, 0], ["In", "3a", 0, 0, 0.228], ["In", "3a", 0, 0, 0.7288], ["Sn", "3a", 0, 0, 0.4993], ["Br", "9b", 0.0311, 0.6014, 0.7543], ["Br", "9b", 0.0929, 0.3474, 0.5903]], "relaxed_in": "r²SCAN+rVV10", "starting_structure": "a calculated one from the Alexandria database"}, "values": {"mean_charges_e": {"Mg": 1.71, "In": 0.76, "Sn": 1.23, "Br": -0.74}, "mean_basin_volumes_Å3": {"Mg": 6.0, "In": 33.4, "Sn": 22.7, "Br": 37.8}}, "ground_state": {"method": "r²SCAN+rVV10", "program": "our DFT code", "energy_above_hull_meV_per_atom": 70, "magnetic_order": "none"}, "run_times": {"this_property": ["Our DFT code, r²SCAN+rVV10 single point with Bader charges (10 atoms, 5×5×5 k-mesh): 52 s on 4 vCPUs (Intel Xeon)."]}}